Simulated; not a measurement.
{"formula": "Ni5Al", "space_group": "P-62m", "property": "orbital make-up of the electronic states", "method": {"name": "r²SCAN, with Löwdin's projections of the states", "program": "our DFT code", "known_error": "In our tests on 61 crystals, our DFT code and VASP agreed within 0.05 eV on a centre and 1 point on a share nine times in ten, but another choice of orbitals often changes a share by 10 to 60% of itself, and typically moves a centre by 0.1 eV, or by 0.3 for an early metal's d and 0.7 for a metal's p."}, "notes": ["Our DFT code projects the states on free atoms' orbitals, made orthogonal by Löwdin's method, and our own script averages over energy, so counts and shares are approximate.", "A shell's centre is the mean energy of the middle 80% of its filled states, over all its element's atoms, and its marks are the means around their 10% and 90% points. Its count includes its share of the bonds, so a formally empty shell has one too.", "Energies are from the Fermi level, and states are counted down to −12 eV, or −17 for Al 3p. A shell may have gaps between its marks, so its centre is a mean and needn't be a level. Weight in a distant band can pull a mark far out, and the centre too.", "Densities of states are of both spins, and are converged to about 5%, except beside narrow peaks and in dips. Those at the Fermi level are averaged over about 0.1 eV, so beside a steep edge they take in its tail.", "The rest of the states lies in shells that aren't named, such as most elements' outer s, or in no orbital, as between the atoms. Most metals' empty p shells aren't projected on, so their neighbours' counts and shares take in part of that weight.", "The remaining notes are on the crystal's structure and ground state.", "r²SCAN can give a metal moments that are too large, or that the real one lacks, and can choose the wrong order."], "caution": "The crystal's structure or ground state is in some doubt; see the notes after the results.", "values": {"filled_shells": {"Ni 3d": {"electrons_per_atom": 8.9, "centre_eV": -2.09, "lower_mark_eV": -4.0, "upper_mark_eV": -0.6}, "Al 3p": {"electrons_per_atom": 2.6, "centre_eV": -4.21, "lower_mark_eV": -6.9, "upper_mark_eV": -1.3}}, "states_at_the_fermi_level_per_eV_per_atom": 1.02, "mean_states_per_eV_per_atom_in_ranges_from_the_fermi_level": {"−1.5 to 0 eV": 1.88, "−0.3 to 0 eV": 1.17, "0 to 0.3 eV": 1.05, "0 to 1.5 eV": 0.52}, "shares_at_the_fermi_level_percent": {"Ni 3d": 90, "Al 3p": 4, "the rest": 6}, "states_at_the_fermi_level_per_eV_per_atom_of_its_element": {"Ni 3d": 1.11, "Al 3p": 0.24}}, "structure": {"cell": {"a": 4.313, "c": 4.034}, "sites": [["Ni", "2c", "1/3", "2/3", 0], ["Ni", "3g", 0.3427, 0, 0.5], ["Al", "1a", 0, 0, 0]], "relaxed_in": "r²SCAN", "starting_structure": "a calculated one from the Alexandria database"}, "ground_state": {"method": "r²SCAN", "program": "our DFT code", "energy_above_hull_meV_per_atom": 57, "magnetic_order": "ferromagnetic"}, "notes_on_the_results": {"notes": ["Within 1.5 eV of the Fermi level the density of states, per eV and atom and averaged over about 0.1 eV, is highest (2.68) at −0.80 eV. Within 1.5 eV of the Fermi level it is lowest (0.30) at the upper end of that range.", "The remaining notes are on the crystal's structure and ground state.", "Another structure of this formula, one from Alexandria in space group Cmmm, lies 40 meV per atom below the crystal."]}, "run_times": {"this_property": ["Our DFT code, r²SCAN single point with density of states (6 atoms, 900 k-points, 5,184-point k-mesh for the density of states, spin-polarised): 37 s on 16 vCPUs (Intel Xeon)."]}}